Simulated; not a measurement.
{"material": "amorphous SiO₂/largely crystalline HfO₂ with an oxide layer of 50% Ce and 50% Dy", "family": "dipole layers between amorphous silica and largely crystalline hafnia", "design": {"dopant": "Ce", "codopant": "Dy", "share": 50}, "added_cations_1e14_per_cm2": {"Ce": 3.63, "Dy": 3.63}, "method": "Learned potentials made this structure. NEP89 quenched the two films, and PET-MAD relaxed them, and then, with every mass set to 25 u, melted the middle of the stack at 5000 K, held it at 3200 K for 4.5 ps, cooled it to 1400 K in 9 ps and then to 100 K, and relaxed it. r²SCAN in our DFT code at 500 eV (PAW, Γ point, dipole correction) then relaxed it for up to 12 steps, towards 0.12 eV/Å. Atoms tagged 0 stayed where the potentials put them, and those tagged 2 moved as one body. The undoped stacks' and crystalline oxides' values were calculated beforehand in our DFT code, with the same PAW files. A threshold shift is the vacuum step of a blank, which is the same stack with a layer of HfO₂, less this stack's. The learned potential is poor for open 4f shells, so it melted Y in place of Dy, and only the DFT relaxation tells the two apart. There Dy is trivalent, with its 4f electrons held in the core, so their levels are left out of the gap.", "check_against_measurements": "This method missed its check: for six elements, differences between mean shifts were 0.32 V off, where 0.25 was allowed and predicting no change gives 0.44. That supports a large change's direction, and not its size. The other quantities are unchecked. No measured shift was compared for Ce. Measured with Dy alone, in other stacks: about −0.25 V from a 1 nm cap, of which an unknown share reached the interface (Van Elshocht et al., Journal of Vacuum Science and Technology B 27, 209, 2009).", "limits": "There is no silicon channel, gate metal or fixed charge, and the layer was put at the interface by hand. The potentials have no explicit long-range electrostatics. PET-MAD's energies favour large dipoles more than r²SCAN's do, so it probably exaggerates differences between layers. The slab's free faces can set its gap. The melt's height is fixed by an assumed volume for each oxide, which the added thickness mostly repeats.", "note": "This is one small glass. Its step scatters from glass to glass by 0.6 to 1.2 V, depending on the layer, so only the mean of many is a prediction. A state's shares are as our DFT code divides it among the atoms, and another division would give other shares.", "caution": "Some of these results are doubtful; see the notes after them.", "zero_of_the_shifts": "The blank only adds HfO₂ to HfO₂, which should shift nothing, yet its vacuum step lies 0.26 ± 0.05 V from that of the stack with no layer, for an unknown cause. So the zero of these shifts is unsure by about that much, and those from the blank were mostly more negative than the measured ones.", "threshold_shift_of_all_cells_V": {"mean": -0.493, "standard_error": 0.064, "cells": 121, "mean_from_the_stack_with_no_layer": -0.224}, "r2SCAN": {"vacuum_step_hafnia_less_silica_eV": -0.846, "slab_gap_eV": 0.604, "highest_filled_state_shares": {"Si": 0.0, "O": 0.93, "Hf": 0.04, "Dy": 0.01, "Ce": 0.01}, "lowest_empty_state_shares": {"Si": 0.0, "O": 0.03, "Hf": 0.0, "Dy": 0.0, "Ce": 0.96}, "threshold_shift_V": -0.78, "largest_force_left_eV_per_angstrom": 0.602, "dopants": {"Ce": {"effective_coordination_number": 5.02, "oxygen_bond_angstrom": 2.237, "share_of_its_oxygens_on_Si": 0.42, "share_of_its_oxygens_on_Hf": 0.71}, "Dy": {"effective_coordination_number": 5.01, "oxygen_bond_angstrom": 2.241, "share_of_its_oxygens_on_Si": 0.42, "share_of_its_oxygens_on_Hf": 0.63}}, "Si_O_Si_bridges": 40, "oxygens_on_one_Si": 16, "O_O_bonds": 0}, "structure_from_the_learned_potentials": {"cell_angstrom": [10.5, 10.5, 29.0], "elements": "Si Si O O Si O O Si O Si Si Si O O O O Si Si O O O O Si O O O O O Si O Si O O O O O Si O Si O Si O O O O O O O O O Si O Si Si Si Si O Si O O O O O Si Si O O O O O O Si O O O O O O Hf O O O O O Hf O O Hf O Hf O O Hf O O O Hf Hf O Hf Hf O O Hf O O O O Hf Hf O Hf Hf Hf O O O O Hf O O O O O O O Hf O Hf Hf O O Hf O O O O Hf Hf Hf O Hf O O O O O O O Dy Dy O Ce O O Dy O Ce O O Dy O O Ce Ce O", "tags": "1001111011100101110100101010010110101001110001111110100011100001001110101122122121122222211111211212222112122221212111122211111121222121212111221111111111111111111111", "positions_angstrom": [[9.336, 6.051, 17.131], [10.06, 7.42, 6.144], [2.42, 7.739, 7.283], [3.515, 8.0, 9.592], [0.881, 0.586, 15.063], [0.687, 3.492, 9.233], [0.329, 6.506, 14.119], [6.4, 3.985, 6.691], [4.851, 0.072, 10.441], [3.536, 0.255, 11.445], [8.005, 0.388, 12.074], [7.18, 6.887, 5.838], [9.618, 8.591, 7.196], [9.341, 7.741, 10.76], [2.889, 2.609, 8.207], [0.467, 9.49, 9.608], [9.844, 2.506, 13.098], [7.748, 4.874, 9.414], [6.654, 5.325, 5.748], [1.132, 4.915, 11.342], [2.307, 5.9, 5.487], [6.117, 7.909, 5.107], [5.183, 3.969, 10.841], [0.992, 3.598, 6.681], [4.024, 4.602, 9.837], [8.722, 7.001, 5.278], [9.397, 10.123, 11.743], [6.251, 1.048, 8.254], [8.091, 9.01, 7.561], [6.593, 4.628, 10.52], [3.432, 8.661, 8.133], [2.245, 0.605, 10.476], [3.549, 1.557, 12.465], [0.709, 1.144, 8.128], [0.023, 2.62, 11.615], [4.889, 4.062, 7.26], [0.062, 3.926, 10.626], [2.571, 5.163, 7.961], [4.986, 8.916, 5.732], [1.016, 8.397, 11.92], [1.544, 0.092, 9.097], [2.196, 10.262, 14.568], [0.806, 8.001, 5.24], [0.138, 6.085, 6.905], [6.625, 2.439, 6.11], [7.824, 6.446, 9.305], [7.353, 0.966, 10.7], [9.831, 7.56, 16.76], [9.648, 4.029, 13.58], [9.074, 4.353, 10.181], [10.44, 5.048, 14.613], [2.778, 10.134, 8.126], [10.31, 8.988, 11.03], [1.266, 2.675, 8.016], [3.678, 4.028, 8.327], [6.469, 0.862, 6.63], [4.689, 4.204, 12.355], [7.817, 7.802, 10.172], [9.4, 5.066, 15.881], [7.447, 4.266, 7.89], [7.717, 10.283, 6.574], [4.834, 8.659, 7.339], [3.55, 8.438, 5.046], [5.968, 1.082, 9.861], [1.484, 5.181, 6.735], [7.299, 7.582, 7.324], [0.547, 1.791, 13.97], [7.837, 9.139, 9.156], [8.509, 1.629, 13.027], [5.354, 0.035, 5.705], [6.674, 7.882, 11.258], [2.321, 7.546, 5.668], [4.947, 0.983, 19.555], [10.187, 0.799, 20.174], [3.686, 4.353, 23.903], [6.131, 7.847, 23.951], [7.688, 9.626, 18.307], [6.45, 6.095, 22.139], [7.567, 0.847, 22.419], [5.933, 5.102, 16.403], [3.73, 6.092, 21.943], [7.666, 0.757, 20.276], [5.2, 4.346, 20.185], [8.984, 9.595, 21.942], [7.568, 4.346, 22.425], [8.938, 7.848, 23.9], [3.684, 0.848, 23.894], [2.319, 7.844, 22.42], [6.126, 0.843, 23.944], [3.432, 10.086, 16.343], [2.373, 9.897, 18.236], [10.236, 9.857, 18.013], [9.057, 9.608, 19.82], [7.524, 0.539, 16.24], [8.932, 0.849, 23.895], [7.377, 8.138, 15.946], [5.538, 4.586, 14.504], [10.232, 6.095, 23.528], [10.35, 7.89, 19.832], [2.319, 4.346, 22.425], [4.984, 9.593, 23.522], [6.449, 2.597, 22.136], [1.204, 9.596, 22.141], [6.264, 4.519, 18.42], [2.288, 2.564, 18.456], [6.13, 4.342, 23.954], [3.149, 6.751, 12.734], [8.978, 2.6, 21.942], [4.981, 6.094, 23.53], [2.316, 0.847, 22.423], [3.729, 2.603, 21.944], [8.995, 6.297, 19.877], [7.571, 7.845, 22.424], [3.806, 2.747, 19.778], [1.2, 6.095, 22.134], [2.481, 0.845, 20.31], [4.855, 1.066, 16.549], [7.95, 5.987, 18.001], [8.74, 2.428, 19.739], [8.936, 4.353, 23.9], [3.732, 9.593, 21.938], [1.199, 2.596, 22.133], [7.83, 7.832, 20.339], [1.498, 1.161, 16.448], [2.587, 4.367, 20.363], [10.038, 2.502, 18.302], [0.944, 1.08, 18.607], [2.533, 8.139, 16.232], [10.231, 9.595, 23.53], [3.787, 5.926, 19.788], [0.881, 7.843, 23.95], [0.875, 0.847, 23.952], [4.981, 2.596, 23.529], [4.822, 9.301, 15.057], [0.879, 4.343, 23.951], [8.056, 4.402, 20.182], [3.688, 7.846, 23.893], [3.745, 9.806, 19.728], [10.23, 2.596, 23.527], [8.788, 9.455, 16.534], [7.106, 2.562, 18.393], [6.313, 0.646, 18.02], [6.455, 9.594, 22.131], [8.978, 6.097, 21.942], [3.786, 3.685, 14.903], [10.377, 5.715, 18.364], [10.128, 10.083, 15.126], [1.322, 4.261, 15.005], [6.608, 3.042, 14.332], [6.156, 1.012, 14.707], [1.809, 8.084, 14.015], [5.358, 6.434, 18.624], [5.605, 7.408, 16.495], [5.28, 2.5, 10.208], [2.916, 7.855, 20.11], [2.597, 3.982, 16.902], [4.867, 9.365, 17.976], [2.591, 3.346, 13.172], [6.877, 10.179, 12.992], [5.564, 6.624, 14.29], [5.427, 8.361, 12.943], [4.48, 3.62, 17.988], [3.567, 9.383, 12.278], [1.306, 7.742, 18.102], [2.389, 6.774, 10.918], [2.629, 5.949, 18.064]]}, "structure_after_r2SCAN": {"cell_angstrom": [10.5, 10.5, 29.0], "elements": "Si Si O O Si O O Si O Si Si Si O O O O Si Si O O O O Si O O O O O Si O Si O O O O O Si O Si O Si O O O O O O O O O Si O Si Si Si Si O Si O O O O O Si Si O O O O O O Si O O O O O O Hf O O O O O Hf O O Hf O Hf O O Hf O O O Hf Hf O Hf Hf O O Hf O O O O Hf Hf O Hf Hf Hf O O O O Hf O O O O O O O Hf O Hf Hf O O Hf O O O O Hf Hf Hf O Hf O O O O O O O Dy Dy O Ce O O Dy O Ce O O Dy O O Ce Ce O", "tags": "1001111011100101110100101010010110101001110001111110100011100001001110101122122121122222211111211212222112122221212111122211111121222121212111221111111111111111111111", "positions_angstrom": [[9.512, 6.206, 16.843], [10.06, 7.42, 6.144], [2.42, 7.739, 7.283], [3.5, 8.002, 9.602], [0.95, 0.779, 14.911], [0.708, 3.544, 9.193], [0.339, 6.606, 13.77], [6.4, 3.985, 6.691], [4.82, 0.025, 10.438], [3.494, 0.286, 11.417], [7.987, 0.379, 11.98], [7.18, 6.887, 5.838], [9.618, 8.591, 7.196], [9.298, 7.68, 10.615], [2.889, 2.609, 8.207], [0.426, 9.459, 9.481], [9.816, 2.529, 12.93], [7.733, 4.886, 9.407], [6.654, 5.325, 5.748], [1.204, 4.791, 11.378], [2.307, 5.9, 5.487], [6.117, 7.909, 5.107], [5.194, 3.942, 10.799], [0.992, 3.598, 6.681], [4.105, 4.658, 9.786], [8.722, 7.001, 5.278], [9.342, 10.081, 11.601], [6.251, 1.048, 8.254], [8.091, 9.01, 7.561], [6.718, 4.368, 10.571], [3.432, 8.661, 8.133], [2.184, 0.583, 10.462], [3.545, 1.654, 12.342], [0.709, 1.144, 8.128], [-0.2, 2.601, 11.394], [4.889, 4.062, 7.26], [0.055, 3.963, 10.568], [2.571, 5.163, 7.961], [4.986, 8.916, 5.732], [0.983, 8.428, 11.765], [1.522, 0.075, 9.064], [2.451, 10.701, 14.68], [0.806, 8.001, 5.24], [0.138, 6.085, 6.905], [6.625, 2.439, 6.11], [7.473, 6.446, 9.353], [7.317, 1.022, 10.65], [10.106, 7.666, 16.433], [9.654, 4.069, 13.367], [9.185, 4.642, 10.074], [10.464, 5.163, 14.309], [2.778, 10.134, 8.126], [10.247, 8.95, 10.878], [1.266, 2.675, 8.016], [3.678, 4.028, 8.327], [6.469, 0.862, 6.63], [4.627, 4.297, 12.274], [7.731, 7.811, 10.152], [9.476, 5.198, 15.61], [7.447, 4.266, 7.89], [7.717, 10.283, 6.574], [4.834, 8.659, 7.339], [3.55, 8.438, 5.046], [5.912, 1.074, 9.846], [1.484, 5.181, 6.735], [7.299, 7.582, 7.324], [0.618, 1.848, 13.677], [7.795, 9.15, 9.143], [8.537, 1.571, 12.989], [5.354, 0.035, 5.705], [6.664, 7.986, 11.286], [2.321, 7.546, 5.668], [5.038, 1.06, 19.305], [10.196, 0.874, 19.875], [3.721, 4.422, 23.594], [6.166, 7.916, 23.642], [7.807, 9.511, 17.934], [6.486, 6.164, 21.83], [7.603, 0.916, 22.11], [6.183, 5.145, 16.24], [3.765, 6.161, 21.634], [7.694, 0.761, 19.863], [5.31, 4.36, 19.991], [9.02, 9.664, 21.633], [7.603, 4.415, 22.116], [8.974, 7.916, 23.591], [3.72, 0.917, 23.585], [2.354, 7.913, 22.112], [6.161, 0.912, 23.635], [3.762, 10.08, 16.178], [2.507, 10.042, 17.919], [10.36, 9.951, 17.754], [9.145, 9.643, 19.515], [7.829, 0.681, 16.07], [8.968, 0.918, 23.586], [7.724, 8.213, 15.512], [5.56, 4.696, 14.403], [10.268, 6.164, 23.219], [10.44, 7.977, 19.573], [2.354, 4.415, 22.116], [5.019, 9.662, 23.213], [6.485, 2.666, 21.828], [1.24, 9.665, 21.832], [6.386, 4.582, 18.237], [2.558, 2.451, 18.03], [6.165, 4.411, 23.645], [3.141, 6.892, 12.734], [9.013, 2.669, 21.634], [5.017, 6.162, 23.221], [2.351, 0.916, 22.114], [3.764, 2.672, 21.635], [9.115, 6.398, 19.594], [7.606, 7.914, 22.115], [3.896, 2.809, 19.498], [1.235, 6.163, 21.824], [2.523, 0.929, 20.026], [5.114, 1.135, 16.377], [8.096, 6.254, 17.674], [8.824, 2.532, 19.488], [8.972, 4.422, 23.591], [3.767, 9.662, 21.629], [1.234, 2.664, 21.824], [7.905, 7.898, 20.036], [0.884, 1.569, 16.268], [2.631, 4.408, 20.02], [10.289, 2.867, 18.316], [0.997, 1.219, 18.332], [2.605, 8.278, 15.943], [10.267, 9.663, 23.221], [3.904, 5.953, 19.48], [0.916, 7.912, 23.641], [0.91, 0.916, 23.643], [5.016, 2.664, 23.22], [5.137, 9.302, 14.996], [0.915, 4.412, 23.642], [8.108, 4.516, 19.852], [3.724, 7.915, 23.584], [3.81, 9.901, 19.472], [10.265, 2.665, 23.218], [9.007, 9.558, 16.215], [7.214, 2.645, 18.125], [6.509, 0.663, 17.876], [6.49, 9.663, 21.822], [9.014, 6.166, 21.633], [3.796, 3.801, 14.838], [10.508, 5.808, 18.074], [10.486, 9.947, 14.736], [1.355, 4.392, 14.723], [6.648, 3.197, 14.041], [6.42, 1.168, 14.576], [1.643, 8.364, 13.934], [5.553, 6.521, 18.456], [6.075, 7.473, 16.415], [5.14, 2.456, 10.184], [3.002, 7.927, 19.791], [2.512, 4.134, 16.755], [5.031, 9.402, 17.82], [2.623, 3.408, 13.109], [6.853, 10.224, 12.909], [5.67, 6.691, 14.206], [5.382, 8.431, 12.93], [4.463, 3.98, 17.81], [3.444, 9.486, 12.364], [1.468, 7.882, 17.854], [2.372, 6.802, 10.956], [2.737, 6.105, 17.777]]}, "notes_on_the_results": {"known_limit": "Where our DFT code holds a lanthanide's 4f shell in the core, it uses pslibrary's PAW files with an added f projector. That projector was set by agreement with VASP, so a repeat in VASP isn't wholly independent. "}, "run_times": ["melt and quench of 2 cells with the learned potential PET-MAD, 64 runs (166 atoms): 2,069 to 6,482 s each on 4 vCPUs (AMD EPYC, Intel Xeon).", "r²SCAN relaxation in our DFT code, 128 runs (166 atoms): 449 to 12,205 s each on 16 vCPUs (AMD EPYC, Intel Xeon).", "HSE06 single point in our DFT code, 3 runs (166 atoms): 586 to 864 s each on 16 vCPUs (AMD EPYC, Intel Xeon)."]}